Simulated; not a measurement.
{"formula": "ZnTi(BO3)2", "space_group": "P2_1/c", "property": "point defect", "of": {"defect": "N on O's site", "site": ["O", "4e", 0.4766, 0.5385, 0.7628]}, "method": {"name": "HSE06 supercell at one k-point, with the atoms held where r²SCAN left them after a search in PBEsol, and corrected for its size", "program": "VASP 6.6.1, with our DFT code for the band gap and the permittivities, and pydefect 0.10.1 for the correction"}, "notes": ["Each charge's spin was chosen at a k-point that splits degenerate levels, and in PBEsol unless another came close there, so a higher one may be the true one. Only the nearest neighbours are listed, so longer bonds may be left out.", "In such a compound of Ti, HSE06's gap may be too wide as well as too narrow, and the levels' depths err with it.", "The remaining notes are on the crystal's structure and ground state.", "In a wide-gap oxide of Ti, V, Nb, Ta, Mo or W, the gap in r²SCAN is typically 0 to 15% below the measured edge of absorption, by our tests."], "structure": {"cell": {"a": 4.433, "b": 5.65, "c": 8.614, "beta": 119.54}, "sites": [["Zn", "2a", 0, 0, 0], ["Ti", "2d", 0.5, 0, 0.5], ["B", "4e", 0.2483, 0.1294, 0.7472], ["O", "4e", 0.0642, 0.6735, 0.904], ["O", "4e", 0.2742, 0.1959, 0.9081], ["O", "4e", 0.4766, 0.5385, 0.7628]], "relaxed_in": "r²SCAN", "starting_structure": "a calculated one from the Open Quantum Materials Database"}, "values": {"host_band_gap_eV": 4.38, "stable_charges": [1, 0, -1], "transition_levels": [{"charges": "+1/0", "above_valence_band_eV": 1.15, "below_conduction_band_eV": 3.24}, {"charges": "0/-1", "above_valence_band_eV": 1.96, "below_conduction_band_eV": 2.43}]}, "ground_state": {"method": "r²SCAN", "program": "our DFT code", "energy_above_hull_meV_per_atom": 72, "magnetic_order": "none"}, "notes_on_the_results": {"notes": ["Charges from +1 to −1 were calculated, in a supercell of 120 atoms whose images lie 10.5 Å apart. There, at one mean-value k-point, away from Γ, VASP relaxed 14 defect structures with PBEsol, and then, with r²SCAN, the best at each charge that the defect held. A relaxation stops, often at its first step in the second functional, once it is predicted to gain under 4 meV more in the first or 8 meV in the second, and that gain is counted. One that runs out of steps may have up to 50 meV left. The size correction (after Kumagai and Oba) uses a static permittivity of 17 to 26 by axis. Of three sites it is on the one that is lowest at a charge of −1, by 0.01 and 0.14 eV in PBEsol. Its other charges were started only there, and on another site its levels may differ.", "VASP then ran HSE06 on three of the defect's structures and on the perfect cell, with the atoms held. Those are the states that were stable in r²SCAN or might become so, and the hybrid hasn't tested any other charge. The valence-band top is the perfect cell's highest level, moved by r²SCAN's step from its k-point to the true top, and the gap of 4.4 eV is HSE06's by our DFT code.", "As the Fermi level rises through the gap, the defect's charge goes from +1 to 0, then −1. (+1/0) lies 1.15 eV above the valence-band top and 3.24 eV below the conduction-band bottom. (0/−1) lies 1.96 eV above the valence-band top and 2.43 eV below the conduction-band bottom.", "Counting from the valence-band top, the study from r²SCAN's energies, in the same gap, has (+1/0) at 1.29 eV; (0/−1) at 2.06 eV.", "At a charge of −1, it has 2 B at 1.44 to 1.63 Å and 1 Ti at 2.00 Å, where O had 1 B at 1.36 Å and 1 Ti at 2.01 Å, and lies 0.4 Å off the site. At a charge of 0, with one unpaired electron and 76% of the atoms' spin on one N, it has 1 B at 1.47 Å, 1 Ti at 2.06 Å and 1 Zn at 2.09 Å, where O had 1 B at 1.36 Å, 1 Ti at 2.01 Å and 1 Zn at 2.22 Å. At a charge of +1, with two unpaired electrons and 73% of the atoms' spin on one N, it has 1 B at 1.48 Å and 1 Ti at 2.19 Å, where O had 1 B at 1.36 Å and 1 Ti at 2.01 Å."], "on_the_method": {"known_error": "Only two deep acceptors' levels were checked, which were 0.06 and 0.13 eV deeper than measured."}}, "run_times": {"this_property": ["Our DFT code, r²SCAN single point (20 atoms, 48 k-points): 5 s on 4 vCPUs (AMD EPYC).", "Our DFT code, HSE06 single point with band energies (20 atoms, 36 k-points, bands at 5 k-points): 2.6 min on 16 vCPUs (Intel Xeon).", "Our DFT code, r²SCAN single point with band energies (20 atoms, 96 k-points, bands at 4 k-points): 15 s on 4 vCPUs (Intel Xeon).", "Our DFT code, r²SCAN DFPT Γ-point phonons, permittivity and Born charges with their ground state (20 atoms, 48 k-points, further k-points of its own for the field's response): 46 s on 16 vCPUs (Intel Xeon).", "pydefect, finite-size charge corrections, 14 runs: 2 to 3 s each on 4 vCPUs (AMD EPYC), summing to 32 s.", "Its runs, timed or not, include those on the perfect crystal, and the semilocal search for the defect's structures."]}}